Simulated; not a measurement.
{"what": "One Xe atom of 14.3 eV hits bare Pt(111), at 45° from the normal, as an ion from a plasma would", "aimed_at": "point 4 of an evenly scattered sequence, travelling at 72° from the x axis", "series": "Other records change one of the energy, the projectile, the angle, the aim and the surface.", "method": "Born–Oppenheimer dynamics on r²SCAN forces from plane-wave PAW DFT in VASP, at a cutoff of 400 eV, with the PAW files Pt and Xe_GW, the Γ point, Gaussian smearing of 0.2 eV and no dipole correction. Our script moved the atoms by velocity Verlet, with a varying time step. The slab was relaxed in r²SCAN, to forces of 0.02 eV/Å, and starts at rest, with no thermal or zero-point motion. The Xe arrives as a neutral atom with 14.3 eV far from the surface, and stands for an ion that has been neutralised on its way in. The atoms at the slab's back are on weak springs, with friction and a mass of at least 16 daltons, so that they take up the shock as a deep solid would. Atoms over 5.5 Å to the side of the first contact have a weaker friction, which takes up what would have spread sideways, unless the projectile has touched them or they're off their sites. Spin-polarised states are tried as atoms come loose, but only for H and for those with two or more unpaired electrons when free, and not always for fast ones, which can be taken out from 1 Å beyond a bond's length. If a trial's state is lower, and the atom or group that gains the moment is loose, that gets the difference back as motion, having been pulled back by too high a state. Otherwise the difference is lost. Whatever comes clear of the slab is taken out of the cell, and its energy is corrected for the rest of its way by calculating it and the slab apart. The run ends 60 fs after the last atom had 1 eV or was on its way out, or at a limit of time or steps. It goes on for up to 510 fs after the hardest collision while a halogen, or a projectile heavier than He, is driven in and most of the energy is potential, since it may then rebound. If a bond has changed, an atom other than H is over 2 Å from its place, or the slab has gained or lost an atom, it's then relaxed with its back held, which is a sudden quench.", "surface": "The slab was cut from the bulk crystal, with 5 atomic layers. The lowest 2 are held at the bulk's places. For this impact it was repeated sideways, to 2.33 times the area. The cell is Pt₁₄₀, over 187 Å², and 9.0 Å thick. Here only 28 atoms count as its back, and the rest are free.", "known_errors": "This is one trajectory, and no yield or mean. The first collision changes smoothly with the aim and the energy, but what leaves and what damage stays can change wholly with a shift of a few tenths of an Å, as a real surface's vibrations would bring. The surface is undamaged, where one under a plasma is soon disordered. The electrons stay in their ground state, so an ion's neutralisation energy and any heating of the electrons are left out. The usual cells' sizes and frictions were tested with the learned potential NEP89 and a ZBL repulsion, on 780 impacts of Ar at 25 to 75 eV on 13 surfaces, against cells of about 800 to 1,500 atoms, which for the amorphous ones were wider but no deeper. The projectile's fate was the same in 97%, and the energy that it kept differed by a mean 0.4% of the impact's. Where either cell lost an atom off its top, both lost as many in about 70%. The counts of broken bonds differed by 28% of their mean. In r²SCAN this method passed our check against measured scattering and trapping of noble gases on Pt and W, which doesn't test damage or sputtering. For Xe of 4 to 14 eV on Pt(111), the 89 of 96 trajectories that left at the measured angles lost a mean 47% of their energy, against 53% measured at 800 K (Rettner, Barker and Bethune, Phys. Rev. Lett. 67, 2183 (1991), read off a later replot). Their mean error was 11% of the loss, and 34% of its larger changes, of which 94% had the right sign. That met the mark that we had set beforehand. Of He atoms of 8, 15 and 25 eV on W(100), in a narrower cell of 64 atoms with the c(2×2) reconstruction, 0 of 32, 4 of 32, 9 of 32 weren't reflected, which a thin slab and a short run overstate, against 1%, 6%, 20% measured (van Gorkum and Kornelsen, Radiat. Eff. 52, 25 (1980)). That met the mark that we had set beforehand.", "depths": "Depths count down from the host's top, which is the highest atom of its own elements in the slab at rest, outside any loose molecule, and are negative above that. Bonds are judged by distance.", "first_atoms_near_the_line_of_flight_in_r²SCAN": [{"atom": "Pt", "depth_Å": 0.0, "off_the_line_by_Å": 1.34, "bonded_to": "9 Pt", "its_shortest_bond_Å": 2.77, "Bader_charge_e": -0.05}, {"atom": "Pt", "depth_Å": 0.0, "off_the_line_by_Å": 1.03, "bonded_to": "9 Pt", "its_shortest_bond_Å": 2.77, "Bader_charge_e": -0.05}, {"atom": "Pt", "depth_Å": 2.33, "off_the_line_by_Å": 0.47, "bonded_to": "12 Pt", "its_shortest_bond_Å": 2.77, "Bader_charge_e": 0.04}, {"atom": "Pt", "depth_Å": 2.33, "off_the_line_by_Å": 1.91, "bonded_to": "12 Pt", "its_shortest_bond_Å": 2.77, "Bader_charge_e": 0.04}], "outcome_in_r²SCAN": "The Xe is reflected, and keeps 7.08 eV (49.5% of its energy). Nothing else leaves within 320 fs. No bond is left broken or new.", "the_trajectory_in_r²SCAN": {"fs": 320, "steps": 84, "the_projectile's_greatest_depth_Å": -1.51, "its_closest_approaches_Å": {"Pt": 2.05}, "what_came_clear": [{"what": "Xe", "through": "the top", "clear_after_fs": 261, "kinetic_energy_far_away_eV": 7.08, "degrees_from_the_normal": 46, "turned_by_degrees": 90, "cost_of_the_rest_of_its_way_when_taken_out_eV": 0.04}], "greatest_kinetic_energy_of_one_of_the_slab's_atoms_eV": {"Pt": {"in_the_trajectory": 3.42, "from_a_head-on_collision_of_two_free_atoms": 13.75}}, "where_the_energy_is_at_the_end_eV": {"the_motion_of_all_that_left": 7.08, "the_motion_of_all_that_stayed": 2.39, "potential_energy": 2.56, "taken_up_by_friction": 2.23, "lost_by_the_total's_error": 0.05}, "some_steps": {"columns": ["fs", "the projectile's depth, Å", "its kinetic energy, eV", "its nearest atom, Å", "the slab's kinetic energy, eV", "the potential energy, eV"], "rows": [[1.3, -4.37, 14.36, "Pt 4.42", 0.0, -0.06], [16.5, -3.87, 14.4, "Pt 3.88", 0.0, -0.1], [30.6, -3.41, 14.43, "Pt 3.43", 0.0, -0.13], [44.7, -2.95, 14.34, "Pt 3.05", 0.0, -0.04], [59.0, -2.49, 13.89, "Pt 2.78", 0.01, 0.4], [73.6, -2.05, 12.73, "Pt 2.52", 0.05, 1.5], [89.4, -1.65, 8.7, "Pt 2.09", 0.67, 4.92], [97.0, -1.55, 6.55, "Pt 2.05", 1.92, 5.84], [131.4, -1.72, 6.16, "Pt 2.32", 3.53, 4.58], [173.1, -2.54, 7.16, "Pt 2.89", 3.35, 3.68], [213.0, -3.45, 7.19, "Pt 3.84", 2.11, 4.12], [253.1, -4.36, 7.13, "Pt 4.68", 1.84, 3.83], [296.4, null, null, null, 2.19, 3.07]]}}, "the_hardest_collision": {"about": "The step with the greatest force on the projectile, before anything had left. Its potential energy counts from the slab at rest and the projectile far away, and is a single point in each method on r²SCAN's structures. ", "fs": 97.0, "depth_Å": -1.55, "nearest_atom": "Pt", "distance_Å": 2.05, "r²SCAN_force_eV_per_Å": 18.8, "the_projectile's_kinetic_energy_eV": 6.55, "potential_energy_eV": {"r²SCAN": 5.88, "r²SCAN+rVV10": 5.49, "PBEsol": 5.07, "RPBE": 6.85}, "the_methods'_spread": "1.78 eV, which is 12% of the impact's energy"}, "starting_structure": {"about": "36 atoms at and beneath the first contact, relaxed in r²SCAN. All places are in Cartesian Å, with x and y from the aim, and z from the host's top. The line of flight crosses x = y = 0 at z = 2.00.", "cell": [[14.422, 2.776, 0.0], [-9.615, 11.102, 0.0], [0.0, 0.0, 23.0]], "atoms": ["Pt -0.76 -1.57 0.00", "Pt -0.76 1.20 0.00", "Pt 1.64 -2.96 0.00", "Pt -3.16 -0.18 0.00", "Pt -3.16 2.59 0.00", "Pt 1.64 -5.73 0.00", "Pt 4.05 1.21 0.00", "Pt -3.16 -5.73 0.00", "Pt 4.05 -4.35 0.00", "Pt 1.64 -0.18 0.00", "Pt -0.76 -4.35 0.00", "Pt -3.16 -2.96 0.00", "Pt 1.65 2.59 0.00", "Pt 4.05 -1.57 0.00", "Pt -0.76 3.98 0.00", "Pt -5.57 -1.57 0.00", "Pt -5.57 1.20 0.00", "Pt 0.85 -1.57 -2.33", "Pt -1.56 -0.18 -2.33", "Pt -1.56 -2.96 -2.33", "Pt 0.84 1.21 -2.33", "Pt 0.84 -4.34 -2.33", "Pt -3.96 -1.57 -2.33", "Pt 3.25 -0.18 -2.33", "Pt -1.56 2.60 -2.33", "Pt 3.25 -2.96 -2.33", "Pt -3.96 1.21 -2.33", "Pt -1.56 -5.73 -2.33", "Pt -3.96 -4.34 -2.33", "Pt 3.25 2.59 -2.33", "Pt 0.85 3.98 -2.33", "Pt 0.04 -0.18 -4.62", "Pt 0.04 -2.95 -4.62", "Pt -2.36 -1.56 -4.62", "Pt 2.45 -1.57 -4.62", "Pt -2.36 1.21 -4.62"]}, "run_times": ["r²SCAN relaxation in VASP (140 atoms): 4,048 s on 32 vCPUs (AMD EPYC).", "single points of a free atom or molecule in VASP, in several spin states (r²SCAN) (1 atoms): 139 s on 16 vCPUs (AMD EPYC).", "a leg of a r²SCAN trajectory in VASP, 2 runs (141 atoms): 763 to 12,136 s each on 32 vCPUs (AMD EPYC).", "single points in VASP (r²SCAN, r²SCAN+rVV10, PBEsol, RPBE), 2 runs (140 to 141 atoms): 1,139 to 1,991 s each on 32 vCPUs (Intel Xeon).", "single points of a free atom or molecule in VASP, in several spin states (r²SCAN, r²SCAN+rVV10, PBEsol, RPBE) (1 atoms): 111 s on 16 vCPUs (AMD EPYC).", "r²SCAN single point in VASP, with Bader's charges by critic2 (140 atoms): 1,088 s on 32 vCPUs (Intel Xeon)."]}